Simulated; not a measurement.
{"formula": "Nb3SiC", "space_group": "Cmcm", "property": "electron–phonon coupling and superconductivity", "method": {"name": "Harmonic phonons and their coupling to the electrons by linear response in r²SCAN, without spin–orbit coupling, and then the isotropic Eliashberg equations, with an assumed μ* of 0.13, the conventional value (arXiv:cond-mat/9604124), which we take at the phonons' root mean square energy", "program": "dft", "known_error": "In our tests on 39 superconductors it gave 0.3 to 5.5 times the measured transition temperature, and typically 1.3 times, on 20 its λ was typically 1.5 times the value inferred from experiment, and a few metals that hardly superconduct, or don't, got transitions of up to 12 K."}, "notes": ["The mesh of phonons stands for a supercell 13 Å wide. The electrons' smearing of 0.4 eV, with which the phonons were calculated, can hide a weak charge-density wave. For the sums over the Fermi surface, the phonons and their coupling were interpolated onto a much denser mesh.", "Our own script gets the gap at 0 K, which is Δ and not 2Δ, from the isotropic transition by Mitrović's fit, the coherence length from that gap, and the penetration depth from λ and the plasma energy, as means over directions for a crystal without defects."], "values": {"electron_phonon_coupling_lambda": 0.46, "lambda_by_the_element_that_moves": {"Nb": 0.36, "Si": 0.04, "C": 0.06}, "three_lowest_branches_share_of_lambda_percent": 20, "most_strongly_coupled_share_of_the_zone_that_gives_half_of_lambda_percent": 42, "superconducting_temperature_K": 1.2, "superconducting_temperature_at_other_mu_star_K": {"0.10": 2.2, "0.16": 0.54}, "superconducting_temperature_anisotropic_K": 1.3, "superconducting_temperature_by_mcmillans_formula_K": 1.3, "superconducting_temperature_by_allen_and_dynes_formula_K": 1.4, "superconducting_gap_meV": 0.18, "gap_spread_percent": 47, "london_penetration_depth_nm": 65, "coherence_length_nm": 330, "sommerfeld_coefficient_with_phonon_enhancement_mJ_per_K2_per_mol_of_formula_units": 7.5, "states_of_both_spins_at_fermi_level_per_eV_per_atom": 0.44, "plasma_energy_eV": 3.6, "root_mean_square_fermi_speed_1e6_m_per_s": 0.41, "coupling_weighted_logarithmic_mean_phonon_energy_meV": 25, "coupling_weighted_root_mean_square_phonon_energy_meV": 34, "lambda_times_mean_square_phonon_energy_meV2": 530, "phonon_energy_below_which_half_of_lambda_lies_meV": 23, "highest_phonon_energy_meV": 85}, "structure": {"cell": {"a": 3.336, "b": 10.416, "c": 8.289}, "sites": [["Nb", "4c", 0, 0.0565, 0.25], ["Nb", "8f", 0, 0.364, 0.0545], ["Si", "4c", 0, 0.7454, 0.25], ["C", "4a", 0, 0, 0]], "relaxed_in": "r²SCAN", "starting_structure": "a calculated one, made by putting other elements into a structure from the Materials Project or the Crystallography Open Database and relaxing it with the learned potential PET-OMat"}, "ground_state": {"method": "r²SCAN", "program": "dft", "energy_above_hull_meV_per_atom": 0, "magnetic_order": "none"}, "notes_on_the_results": {"notes": ["The anisotropic transition temperature is from equations that let the gap vary over the Fermi surface, and follow the density of states away from the Fermi level. At a quarter of that temperature, the middle 90% of the states at the Fermi level have gaps of 0.15 to 0.24 meV, a spread of 47% of their mean.", "With an eighth of the points on the mesh for the Fermi surface, λ comes out within 1%, and the transition within 0.1 K. The full mesh's density of states is within 3% of the converged one. The phonons' own mesh wasn't refined. At q = (0, 0, 0.5), q = (0, 1, 0.5) and q = (0.5, 0.5, 0) in the reciprocal axes of the cell that is given, where a distortion would double the primitive cell, the phonons are merely interpolated, so an instability there could be missed."]}, "run_times": {"this_property": ["r²SCAN single point, 2 runs (10 atoms): 8 s (80 k-points) and 20 s (600 k-points) on 4 vCPUs (AMD EPYC).", "r²SCAN relaxation (10 atoms, 288 k-points, 2 steps): 6 s on 16 vCPUs (AMD EPYC).", "r²SCAN DFPT electron–phonon coupling with its ground state, Boltzmann resistivity and Eliashberg equations (10 atoms, 324 k-points, 12-point q-mesh, 6,144-point fine k- and q-mesh): 56 min on 60 vCPUs (AMD EPYC).", "Together these used 56 vCPU-hours."]}}